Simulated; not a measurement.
{"formula": "La3AgSiSe7", "space_group": "P6_3", "property": "point defect", "of": {"defect": "Zr on La's site"}, "method": {"name": "DD-RSH-CAM supercell at one k-point, with the atoms held where r²SCAN left them after a search in PBEsol, and corrected for its size", "program": "VASP 6.6.1, with our DFT code for the band gap and the permittivities, and pydefect 0.10.1 for the correction", "known_error": "Seventeen donors' levels were 0.19 eV from measured ones on average, but the six deeper than 0.1 eV were 0.4 off and the worst 1.7."}, "notes": ["Charges from +1 to −1 were calculated, in a supercell of 48 atoms whose images lie 10.9 Å apart. There, at one mean-value k-point, away from Γ, VASP relaxed twelve defect structures with PBEsol, and then, with r²SCAN, the best at each charge that the defect held. A relaxation stops, often at its first step in the second functional, once it is predicted to gain under 4 meV more in the first or 8 meV in the second, and that gain is counted. One that runs out of steps may have up to 50 meV left. The size correction (after Kumagai and Oba) uses a static permittivity of 15.5 to 16.1 by axis.", "VASP then ran DD-RSH-CAM on four of the defect's structures and on the perfect cell, with the atoms held. Those are the states that were stable in r²SCAN or might become so, with any other spin that lay lowest in PBEsol but that neither of the two could hold, and the hybrid hasn't tested any other charge. The valence-band top is the perfect cell's highest level, moved by r²SCAN's step from its k-point to the true top, and the gap of 2.5 eV is DD-RSH-CAM's by our DFT code. DD-RSH-CAM's share of exact exchange falls from 100% at short range to 13% at long range, which is the inverse of the crystal's electronic permittivity, and is half way between at 0.4 Å.", "Where Zr has a partly filled d or f shell, its levels are less sure, since its structures and spins come from semilocal functionals, and a hybrid too can misplace such a shell. Much of the conduction-band bottom lies on La, whose 4f levels r²SCAN misplaces, so the defect's levels are less sure than usual.", "Only the nearest neighbours are listed, so longer bonds may be left out.", "The remaining notes are on the crystal's structure and ground state.", "r²SCAN puts Cu's and Ag's filled d levels too high, so such a compound's gap is typically 0.6 to 1.1 eV too narrow, and can close."], "caution": "The crystal's structure or ground state is in some doubt; see the notes after the results.", "structure": {"cell": {"a": 10.9, "c": 6.103}, "sites": [["Ag", "2a", 0, 0, 0], ["La", "6c", 0.1247, 0.3578, 0.4606], ["Si", "2b", "1/3", "2/3", 0.8696], ["Se", "2b", "1/3", "2/3", 0.2381], ["Se", "6c", 0.0916, 0.266, 0.9745], ["Se", "6c", 0.1125, 0.5884, 0.7249]], "relaxed_in": "r²SCAN", "starting_structure": "a measured one from the Crystallography Open Database"}, "values": {"host_band_gap_eV": 2.53, "stable_charges": [1, 0], "transition_levels": [{"charges": "+1/0", "above_valence_band_eV": 1.82, "below_conduction_band_eV": 0.7}]}, "ground_state": {"method": "r²SCAN", "program": "our DFT code", "energy_above_hull_meV_per_atom": 0, "magnetic_order": "none"}, "notes_on_the_results": {"notes": ["As the Fermi level rises through the gap, the defect's charge goes from +1 to 0. (+1/0) lies 1.82 eV above the valence-band top and 0.70 eV below the conduction-band bottom. No negative state was found to be stable in the gap (though the crossing (0/−1) lies only 0.18 eV inside the conduction band).", "Counting from the valence-band top, the study from r²SCAN's energies, in HSE06's gap of 2.4 eV, has (+1/0) at 1.71 eV. That puts (+1/0) 0.65 eV below HSE06's conduction-band bottom.", "At a charge of +1, it has 8 Se at 2.75 to 3.32 Å and 1 Ag at 3.25 Å, where La had 8 Se at 3.05 to 3.27 Å and 1 Ag at 3.44 Å. At a charge of 0, with one unpaired electron and 91% of the atoms' spin on one Zr, it has 8 Se at 2.91 to 3.25 Å and 1 Ag at 3.34 Å, where La had 8 Se at 3.05 to 3.27 Å and 1 Ag at 3.44 Å.", "The remaining notes are on the crystal's structure and ground state.", "Its volume ends 8% larger than in the measured structure from which it began, which is beyond the usual error."]}, "run_times": {"this_property": ["Our DFT code, r²SCAN DFPT permittivity and Born charges with their ground state (24 atoms, 45 k-points, further k-points of its own for the field's response): 64 s on 16 vCPUs (AMD EPYC).", "Our DFT code, RPA@r²SCAN dielectric matrix at one q-point with its ground state (24 atoms, 2 k-points, 2,620 empty bands, 100 eV screening cutoff): 6.3 min on 16 vCPUs (Intel Xeon).", "Our DFT code, DD-RSH-CAM single point (24 atoms, 36 k-points): 5.6 min on 32 vCPUs (Intel Xeon).", "Our DFT code, DD-RSH-CAM's screened stand-in single point with band energies (24 atoms, 36 k-points, bands at 2 k-points): 11 min on 32 vCPUs (Intel Xeon).", "Our DFT code, r²SCAN single point (24 atoms, 36 k-points): 45 s on 4 vCPUs (Intel Xeon).", "Our DFT code, HSE06 single point with band energies (24 atoms, 36 k-points, bands at 2 k-points): 6.8 min on 32 vCPUs (Intel Xeon).", "Our DFT code, r²SCAN single point with band energies (24 atoms, 45 k-points, bands at 4 k-points): 52 s on 4 vCPUs (Intel Xeon).", "Our DFT code, r²SCAN DFPT Γ-point phonons, permittivity and Born charges with their ground state (24 atoms, 45 k-points, further k-points of its own for the field's response): 3.1 min on 16 vCPUs (AMD EPYC).", "pydefect, finite-size charge corrections, 19 runs: 1 to 4 s each on 4 vCPUs (AMD EPYC), summing to 47 s.", "Its runs, timed or not, include those on the perfect crystal, and the semilocal search for the defect's structures."]}}